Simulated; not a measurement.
{"formula": "VRhAs", "space_group": "Pnma", "property": "vacancy", "of": {"defect": "Rh vacancy", "charge": 0}, "method": {"name": "r²SCAN supercell, relaxed in a fixed cell", "program": "dft", "known_error": "In 25 pure metals the vacancy's energy was 0.3 eV from the measured one on average and up to 1.1 eV off, and five vacancies other than O's in compounds with a gap were 0.2 to 1.1 eV too low; no alloy or metallic compound was checked, and of magnetic compounds only two oxides, whose O vacancies were 0.3 and 0.9 eV too high."}, "notes": ["It is in an antiferromagnetic supercell of 72 atoms that repeats every 10.3 Å.", "In the compound the chemical potential of Rh is at most its element's, and wherever it is lower, the vacancy costs less by as much.", "This functional tends to spread holes that may really be localised, with a distortion and a deep level, and no starting structure was made to localise a single one.", "Only the neutral defect was calculated, though in a crystal with a gap a charged one may cost less.", "The remaining notes are on the crystal's structure and ground state.", "r²SCAN can choose the wrong magnetic order, or give one to a crystal that really has none."], "caution": "The crystal's structure or ground state is in some doubt; see the notes after the results.", "values": {"formation_energy_with_its_atom_put_in_its_element_eV": 1.51, "the_same_with_no_atom_moved_eV": 1.84, "element_as": "fcc Rh (space group Fm-3m)", "change_of_net_moment_muB": null}, "structure": {"cell": {"a": 6.254, "b": 3.879, "c": 7.267}, "sites": [["V", "4c", 0.0299, 0.25, 0.1787], ["Rh", "4c", 0.1461, 0.25, 0.5633], ["As", "4c", 0.2538, 0.25, 0.8781]], "relaxed_in": "r²SCAN", "starting_structure": "a calculated one from the Materials Project"}, "ground_state": {"method": "r²SCAN", "program": "dft", "energy_above_hull_meV_per_atom": 0, "magnetic_order": "antiferromagnetic"}, "notes_on_the_results": {"notes": ["Relaxing moves the nearest atoms: 4 As by 0.14 Å inwards on average; 2 Rh by under 0.01 Å.", "It has no net moment in this cell, where both spins share an odd number of electrons equally, though a lone vacancy would have at least one unpaired. The crystal's gap in r²SCAN is 0.12 eV, and the vacancy leaves 2.0 holes in the valence band or near it. Electrons or holes crowd the band of so small a cell, and an estimate of that, 0.04 eV, has been taken off the energy.", "A learned potential (PET-OMat) gave DFT its first guess, and found no other low minimum by pushing the atoms around this vacancy. Seven further starting structures for DFT had a new bond between two of the vacancy's anions, or one anion moved into the empty site. Those gave no clearly lower form.", "The remaining notes are on the crystal's structure and ground state.", "Calculated moments can open a gap as narrow as this crystal's in one that is really a metal, as r²SCAN's do in TaSe₂, though a real gap may also be wider."]}, "run_times": {"this_property": ["The learned potential PET-OMat, relaxations of a supercell with a vacancy (71 atoms, 1 defect position): 53 s on 16 vCPUs (AMD EPYC).", "r²SCAN relaxation in a fixed cell, 9 runs (12 k-points, spin-polarised): from 2.2 min (72 atoms, 4 steps) to 5.3 min (71 atoms, 13 steps) on 16 vCPUs (AMD EPYC), summing to 35 min.", "r²SCAN single point, 11 runs (spin-polarised): from 39 s (12 atoms, 270 k-points) to 5.0 min (71 atoms, 45 k-points) on 16 vCPUs (AMD EPYC), summing to 22 min.", "r²SCAN single point (12 atoms, 72 k-points, spin-polarised): 23 s on 4 vCPUs (AMD EPYC).", "Together these used 15 vCPU-hours.", "Its runs, timed or not, include those on the perfect crystal, but not any shared ones behind its element's energy."]}}